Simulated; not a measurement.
{"formula": "NaCuF3", "space_group": "P2_1/c", "property": "electronic permittivity and Born charges", "method": {"name": "HSE06 perturbation theory, with the ions held, on the structure from r²SCAN, in its magnetic order", "program": "dft", "known_error": "In our tests of HSE06 on 15 magnetic insulators, beside four in which it gave no value or didn't finish, the electronic permittivity was typically 6% from the measured one, and no crystal's mean error was much over 10%, except in two compounds of Eu, whose values were 20 and 51% too high."}, "notes": ["The indices and the reflectance, at normal incidence, hold well below the gap and above the vibrations, and the polarisability is by Clausius and Mossotti's relation. A single permittivity is a mean over directions, and the single index and the reflectance follow from the mean electronic permittivity. The principal indices are listed lowest first, and the birefringence is their spread.", "Tensors have x along a and y in the plane of a and b, and a Born tensor is that of the atom at its site's listed position, with a row for each direction of the field. An element's sites are numbered in the structure's order.", "The structure's stability wasn't tested in HSE06.", "The remaining notes are on the crystal's structure and ground state.", "r²SCAN can choose the wrong magnetic order, or give one to a crystal that really has none."], "caution": "Some of these results are doubtful; see the notes after them.", "structure": {"cell": {"a": 5.319, "b": 5.525, "c": 9.337, "beta": 121.98}, "sites": [["Na", "4e", 0.2164, 0.0626, 0.7388], ["Cu", "2a", 0, 0, 0], ["Cu", "2d", 0.5, 0, 0.5], ["F", "4e", 0.1378, 0.2098, 0.4502], ["F", "4e", 0.2183, 0.6898, 0.4321], ["F", "4e", 0.3873, 0.0421, 0.2755]], "relaxed_in": "r²SCAN", "starting_structure": "a calculated one from the Materials Project"}, "values": {"electronic_permittivity": 2.22, "refractive_index": 1.49, "principal_refractive_indices": [1.474, 1.495, 1.503], "birefringence": 0.029, "reflectance_below_the_gap": 0.039, "electronic_polarisability_Å3_per_formula_unit": 4.02, "electronic_permittivity_tensor": [[2.22, 0, -0.04], [0, 2.24, 0], [-0.04, 0, 2.21]], "born_charges_e": [{"site": "Na", "mean": 1.09, "tensor": [[1.08, 0.02, -0.02], [0.03, 1.08, 0], [-0.02, 0.02, 1.1]]}, {"site": "Cu1", "mean": 2.1, "tensor": [[2.13, 0.1, -0.27], [-0.09, 2.25, 0.03], [-0.05, 0.06, 1.9]]}, {"site": "Cu2", "mean": 2.16, "tensor": [[2.15, 0.06, 0.08], [-0.09, 2.11, -0.05], [-0.18, -0.09, 2.23]]}, {"site": "F1", "mean": -1.08, "tensor": [[-1.15, 0.44, 0.02], [0.43, -1.29, -0.06], [0.01, -0.04, -0.78]]}, {"site": "F2", "mean": -1.07, "tensor": [[-1.21, -0.39, 0.06], [-0.42, -1.19, 0.01], [0.03, 0, -0.81]]}, {"site": "F3", "mean": -1.07, "tensor": [[-0.85, -0.02, 0.04], [0.02, -0.77, 0.05], [0.1, 0.06, -1.58]]}]}, "ground_state": {"method": "r²SCAN", "program": "dft", "energy_above_hull_meV_per_atom": 0, "magnetic_order": "antiferromagnetic"}, "notes_on_the_results": {"notes": ["Where the gap without exact exchange is narrow or closed, as it is here, HSE06's electronic permittivity can be far off.", "The remaining notes are on the crystal's structure and ground state.", "Without a U, the gap in r²SCAN of a compound with moments on an open d shell can be several times too narrow."]}, "run_times": {"this_property": ["HSE06 single point (20 atoms, 36 k-points, spin-polarised): 39 s on 16 vCPUs (AMD EPYC).", "HSE06 DFPT permittivity and Born charges with their ground state (20 atoms, 36 k-points, further k-points of its own for the field's response, spin-polarised): 19 min on 32 vCPUs (Intel Xeon).", "Together these used 10 vCPU-hours."]}}